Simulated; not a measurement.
{"film": "amorphous In–Zn oxide (In:Zn = 1:3)", "defect": "one added H", "method": "Plane-wave PAW DFT in VASP 6.6.1, with the potentials In_d, Ga_d_GW, Zn, O and H, at 450 eV, in a periodic amorphous cell of about 72 metal atoms, made self-consistent at the one k-point (¼, ¼, ¼). Each run begins with a rough one in PBEsol, which in a charged cell gives a BRMIX warning, as it starts from neutral atoms. Every run is a single point at a structure that r²SCAN relaxed in our DFT code, in a cell that a learned potential had quenched. A defect's structure is a minimum from a search about one site. It needn't be the lowest there, nor its charge the stable one. The cell has one defect for about 100 O, and a uniform background cancels any charge. Its O are matched to the perfect film's by the least movement, which also names any vacant site, and a distance from the defect is from the nearest of that site and its H. r²SCAN and LAK are meta-GGAs, and HSE06 is a screened hybrid. A quadrupole coupling, as NMR sees it, is C_Q = eQV_zz/h, where V_zz is the largest principal value in size of the electric field gradient at the nucleus, with the atoms at rest and no spin. η is that tensor's asymmetry, from 0 to 1, and near 1 the sign of C_Q means little. Q is 2.85783 for ²H, −25.58 for ¹⁷O, 772 for ¹¹⁵In, 107 for ⁷¹Ga and 122 for ⁶⁷Zn, in mb (Pyykkö, Mol. Phys. 116, 1328, 2018), the last good to 8%. The cores are frozen, so their polarisation is left out. The atoms described are any H, any hydroxyl's O, the nearest metal to any H on metal and, where electrons are trapped, the nearby metal or pair of metals whose spheres gain most s electrons in r²SCAN. Beside an H, those must also match the metals that hold the electrons in our DFT code. If that leaves no O or no metal, the most changed one is added, which is that within 4 Å whose 1s level the defect moves most, up or down. In, Ga and Zn count as bonded to O within 2.65, 2.35 and 2.5 Å, and to H within 2.45, 2.2 and 2.25, and H to O within 1.3.", "film's_making": "The film is modelled by 7 cubic, periodic and stoichiometric cells of 153 atoms, with no surface and no hydrogen of their own. A learned potential cooled each from a melt, at 30 K/ps from 1,900 to 700 K, at no pressure. Most compositions were cooled more slowly, but those like this one then tend to crystallise. 3 more of this film's cells were dropped for beginning to crystallise. r²SCAN relaxed the cells to zero pressure, though a cube keeps a shear stress of about 1 GPa, and aged them: it put a vacancy (neutral, and +2) or a proton at each O, or a hydride beside each metal atom, relaxed, undid that and relaxed again, and kept any form that was over 0.04 eV lower with no O–O or metal–metal bond. A wider search can still find lower ones. A sputtered or ALD film isn't made so, and its structure may differ.", "known_errors": "Against PySCF's r²SCAN with all electrons in 11 small molecules, the gradients at In, Ga and Zn were on average 10 to 12% too small with the usual potentials, and 2 to 4% with semicore ones, which free the next s and p shells. With either they were about 4% too small at O, and 3% too large at H. In four cells of amorphous InGaZnO₄, semicore potentials raised In's by 10%, Ga's by 9% and Zn's by 4%. No value here is corrected for that. In five defects' cells with the usual potentials, a cutoff of 600 eV or four k-points moved an element's in r²SCAN by under 1% on average. No larger cell was tried, and no second code has repeated a film.", "lab_check": "Against seven measured couplings of Zn, Ga and O in crystalline oxides and hydroxides, r²SCAN's median miss was 20%, which misses our bar of 15%, LAK's 20% and HSE06's 18%. r²SCAN's were 20 to 26% too small at three Ga, 43% at the one Zn, and up to 17% too large at three O. With semicore potentials, which we tried afterwards, its median miss was 18%. We found none at In or H, or in a film.", "series": "Quadrupole couplings: added H atoms in amorphous In–Zn oxide (In:Zn = 1:3)", "cell": {"name": "cell 7, site 131", "atoms_with_no_defect": "In18 Zn54 O81", "side_Å": 12.42, "film's_density_g/cm³": 6.03}, "charge": "+1", "hydrogen_is": "a hydroxyl", "atoms_within_4_Å_of_the_defect_or_described_below,_by_their_numbers_in_this_cell,_xyz_in_Å": "H 153: 0.00 0.00 0.00; O 86: 0.28 -0.68 -0.64; O 141: -0.95 -0.11 1.67; Zn 60: -2.24 0.55 0.34; In 11: -1.00 -2.21 0.56; In 15: 2.18 -1.23 0.06; In 13: -0.99 -0.69 -2.43; O 122: -2.38 -1.08 -0.84; O 127: 2.28 0.27 1.51; In 1: 0.69 1.19 2.48; O 151: -1.65 2.24 -0.62; O 131: 0.06 0.97 -2.92; O 90: 0.98 -2.58 1.42; Zn 65: 1.97 1.21 -2.18; O 74: 0.35 3.15 1.55; O 111: 2.98 -0.44 -1.86; Zn 53: -0.87 2.64 -2.37; Zn 35: 1.28 3.47 -0.13; O 106: 2.69 2.58 -0.97; O 112: -0.29 -2.59 -2.87", "about_this_form": ["A wider search in r²SCAN has since found a lower form at this site and charge."], "nuclei": [{"nucleus": "²H of atom 153", "is": "a hydroxyl's H", "neighbours_(and_how_many_O_each_metal_has)": "nearest O at 0.973 and 1.92 Å; its O has In at 2.10 Å (6 O), In at 2.20 Å (5 O), In at 2.32 Å (6 O)", "C_Q_MHz": {"r²SCAN": 0.269, "LAK": 0.269, "HSE06": 0.272}, "η": {"r²SCAN": 0.08, "LAK": 0.08, "HSE06": 0.08}}, {"nucleus": "¹⁷O of atom 86", "is": "a hydroxyl's O", "neighbours_(and_how_many_O_each_metal_has)": "In at 2.10 Å (6 O), In at 2.20 Å (5 O), In at 2.32 Å (6 O); H at 0.973 Å", "from_the_defect_Å": 0.97, "in_the_perfect_film": "In at 2.03 Å (6 O), In at 2.07 Å (5 O), In at 2.10 Å (6 O)", "moved_from_there_Å": 0.22, "in_the_perfect_film_in_r²SCAN": {"C_Q_MHz": 3.87, "η": 0.36}, "C_Q_MHz": {"r²SCAN": -5.95, "LAK": -6.33, "HSE06": -5.89}, "η": {"r²SCAN": 0.43, "LAK": 0.36, "HSE06": 0.46}}, {"nucleus": "¹¹⁵In of atom 11", "is": "the most changed metal within 4 Å", "neighbours": "O at 2.14, 2.16, 2.19, 2.26, 2.32 and 2.37 Å; nearest metal Zn at 3.03 Å", "from_the_defect_Å": 2.49, "in_the_perfect_film": "O at 2.10, 2.17, 2.18, 2.26, 2.36 and 2.36 Å; nearest metal Zn at 2.95 Å", "moved_from_there_Å": 0.07, "in_the_perfect_film_in_r²SCAN": {"C_Q_MHz": -178, "η": 0.62}, "C_Q_MHz": {"r²SCAN": 33, "LAK": 35, "HSE06": 36}, "η": {"r²SCAN": 0.33, "LAK": 0.32, "HSE06": 0.37}}], "other_atoms_within_4_Å": {"columns": "the atom (and its neighbours), its distance from the defect in Å, C_Q in MHz in the perfect film in r²SCAN, the same here in r²SCAN, LAK and HSE06, and η here in r²SCAN", "rows": ["O 141 (In3Zn) 1.92 4.10 3.61 3.40 3.76 0.40", "Zn 60 (4 O) 2.33 11.8 -17.1 -17.2 -17.9 0.52", "In 15 (6 O) 2.50 205 151 151 158 0.24", "In 13 (5 O) 2.71 178 -190 -189 -201 0.66", "O 122 (In3Zn) 2.75 -2.12 -1.90 -1.79 -2.03 0.44", "O 127 (In3) 2.75 4.55 4.72 4.25 5.07 0.80", "In 1 (5 O) 2.83 -106 69 68 72 0.88", "O 151 (Zn4) 2.85 -1.57 -1.51 -1.43 -1.56 0.73", "O 131 (InZn3) 3.08 1.32 1.59 1.45 -1.75 0.98", "O 90 (In3, was In3Zn) 3.10 4.17 4.89 4.46 5.23 0.78", "Zn 65 (4 O) 3.18 17.7 19.8 20.2 20.0 0.39", "O 74 (In2Zn2) 3.53 -2.43 -2.68 -2.50 -2.89 0.55", "O 111 (InZn3) 3.54 -2.21 -2.11 -1.97 -2.19 0.61", "Zn 53 (4 O) 3.65 -6.6 -5.9 -6.2 -6.3 0.87", "Zn 35 (4 O) 3.70 39.2 36.0 36.6 36.8 0.74", "O 106 (Zn4) 3.85 1.66 1.54 1.44 1.58 0.51", "O 112 (InZn3) 3.88 2.16 -2.21 -2.04 -2.42 0.92"]}, "run_times": ["r²SCAN ground state, with core levels and field gradients, in VASP, 2 runs (153 to 154 atoms): 355 to 466 s each on 16 vCPUs (AMD EPYC, Intel Xeon).", "LAK ground state, with core levels and field gradients, in VASP (154 atoms): 561 s on 16 vCPUs (Intel Xeon).", "HSE06 ground state, with core levels and field gradients, in VASP (154 atoms): 1,617 s on 16 vCPUs (Intel Xeon)."]}